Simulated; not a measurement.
{"material": "amorphous C₃₀Si₂₇N₂₅B₁₈ at 2.286 g/cm³", "family": "covalent amorphous films", "design": {"base": "Si", "second": "C", "second_percent": 30, "third": "B", "third_percent": 18, "fourth": "N", "fourth_percent": 25, "packing": 78}, "nominal_atomic_percent": {"B": 18.0, "C": 30.0, "N": 25.0, "Si": 27.0}, "method": "One cell of this glass, which learned potentials quenched from the melt and DFT then relaxed. One cell's values scatter about the glass's. Springs hindered gas molecules from forming while it was hot, and where there is Si they also hinder any O from bonding to C or H. The density is an input. So fast a quench leaves far more dangling bonds than a real film has, and the composition may really crystallise or unmix. VASP then calculated the cells in r²SCAN+rVV10 at one k-point, without spin. A cell counts as relaxed if no force is over 0.15 eV/Å. A learned potential proposes how the ions follow a strain or a field, and directions in which it slides are pinned. That can leave one cell's modulus a fifth too high. The moduli are Voigt's averages, an upper bound. Neighbours are counted within 0.4 Å of the sum of their covalent radii but not across four-membered rings, and their means are over the atoms other than hydrogen. The mean bond length averages each kind of bond's median, and leaves out bonds to hydrogen. The formation energy is from the elements' crystals and molecules, whose runs had their own cutoff and k-meshes, with no correction. The electrons' responses are plain r²SCAN's. The spectrum is of independent electrons on a finer mesh, with the empty bands raised by HSE06's shift. The index is at 633 nm, from ε∞ in a finite field, with that spectrum's dispersion. A defect's absorption can pull a cell's index below √ε∞.", "check_against_measurements": {"summary": "Against measurements on deposited films, at their measured densities, this method's mean error, and its root-mean-square error in a change, were: Young's modulus 15% high and 31% (9 cases, and 4 with no value); index 31% high and 76% (10 cases, and 7 with no value); dielectric constant κ 4% low and 23% (13 cases, and 1 with no value). Over amorphous materials of all sorts, they were 1% high and 2% for 50 bond lengths, and 1% high and 13% for 53 coordination numbers. The index did no better than predicting no change. No formation energy or thermal conductivity was compared.", "properties": {"Young's modulus": {"bar": "missed, with an error in a change of 31%, against a bar of 22% and 143% for predicting no change", "least_change_taken_as_resolved": "37%"}, "dielectric constant κ": {"bar": "missed, with an error in a change of 23%, against a bar of 15% and 40% for predicting no change", "least_change_taken_as_resolved": "27%"}, "mean bond length": {"bar": "missed, with an error in a change of 2.7% among films, against a bar of 2% and 22% for predicting no change", "least_change_taken_as_resolved": "4%"}, "mean coordination number": {"bar": "missed, with an error in a change of 13% (15% among films), against a bar of 10% and 69% for predicting no change", "least_change_taken_as_resolved": "17%"}}, "failed": {"refractive index": "an error in a change of 76%, against a bar of 3.5% and 18% for predicting no change"}}, "atoms_in_the_cell": {"B": 17, "C": 30, "N": 25, "Si": 27}, "density_g_per_cm3": 2.286, "youngs_modulus_gpa": 190.022, "mean_coordination": 3.354, "mean_bond_length_angstrom": 1.736, "formation_energy_ev_per_atom": -0.198, "pressure_gpa": -10.608, "static_dielectric_constant": 9.294, "refractive_index": 2.673, "bulk_modulus_gpa": 101.12, "shear_modulus_gpa": 80.056, "electronic_dielectric_constant": 5.742, "hse06_gap_between_levels_at_gamma_ev": 1.033, "failures": [], "structure_from_the_learned_potential": {"cubic_cell_side_angstrom": 10.628, "positions_angstrom": {"B": [[9.485, 7.85, 0.274], [1.89, 1.13, 5.541], [9.955, 9.868, 9.274], [5.018, 4.36, 10.084], [3.867, 6.206, 4.736], [9.031, 9.799, 3.555], [4.643, 5.425, 3.026], [10.557, 4.547, 6.695], [0.592, 6.556, 10.309], [1.325, 3.963, 10.333], [6.357, 9.03, 9.316], [6.554, 2.129, 6.861], [6.734, 9.759, 2.448], [5.084, 7.353, 6.6], [2.717, 8.384, 7.707], [8.075, 7.769, 2.315], [8.771, 7.886, 5.959]], "C": [[3.768, 7.205, 7.408], [6.696, 1.451, 8.36], [8.534, 6.742, 1.036], [3.307, 6.345, 3.189], [6.462, 8.151, 6.832], [7.851, 1.53, 5.977], [0.608, 0.177, 5.006], [6.544, 4.787, 10.293], [0.59, 10.448, 9.957], [8.984, 2.431, 6.083], [10.265, 1.231, 2.858], [10.262, 0.294, 3.851], [0.17, 5.035, 10.559], [2.57, 0.349, 6.829], [0.397, 7.774, 0.734], [2.264, 8.043, 9.185], [2.049, 9.515, 6.789], [4.252, 2.922, 9.893], [6.501, 7.127, 4.646], [5.987, 6.165, 2.433], [9.918, 3.239, 6.166], [1.446, 2.561, 0.453], [6.735, 9.138, 7.781], [7.64, 4.072, 9.914], [3.521, 1.09, 7.522], [5.224, 6.76, 5.189], [1.143, 7.082, 8.957], [7.318, 7.813, 5.679], [6.838, 6.942, 3.217], [5.374, 8.08, 10.151]], "N": [[9.86, 5.175, 7.849], [9.072, 8.99, 10.088], [9.524, 3.481, 1.879], [3.455, 9.683, 3.916], [2.755, 2.239, 5.099], [10.012, 7.993, 6.523], [1.014, 5.551, 6.315], [7.637, 10.282, 3.504], [4.495, 4.02, 3.589], [5.364, 10.049, 2.095], [5.528, 1.34, 4.057], [1.404, 8.307, 3.598], [4.054, 5.405, 9.768], [7.988, 1.069, 0.484], [9.553, 10.33, 7.888], [7.402, 8.921, 1.517], [4.113, 0.368, 10.431], [2.975, 8.957, 1.22], [0.122, 5.963, 2.762], [9.63, 2.521, 9.366], [1.696, 3.747, 2.978], [9.262, 8.444, 3.121], [5.462, 2.832, 6.225], [3.452, 1.618, 2.347], [3.161, 4.138, 7.329]], "Si": [[2.809, 5.648, 6.451], [7.68, 9.852, 0.107], [3.992, 7.092, 9.28], [2.968, 8.312, 2.83], [1.607, 9.006, 0.038], [7.279, 1.257, 4.103], [4.419, 0.363, 3.184], [5.788, 3.084, 4.444], [9.495, 4.312, 9.345], [7.871, 2.176, 9.71], [0.106, 9.759, 6.68], [4.533, 9.488, 0.626], [8.626, 1.887, 2.074], [3.111, 2.9, 3.5], [4.748, 1.271, 9.029], [0.189, 6.608, 7.467], [3.74, 2.676, 6.564], [6.674, 6.454, 0.629], [1.949, 9.478, 4.782], [3.336, 1.816, 0.579], [7.817, 0.078, 7.469], [3.012, 4.134, 9.097], [0.11, 7.723, 2.624], [9.711, 5.202, 1.455], [0.328, 1.555, 9.991], [1.675, 5.419, 3.093], [0.48, 2.729, 2.133]]}}, "structure_relaxed_by_dft": {"cubic_cell_side_angstrom": 10.628, "positions_angstrom": {"B": [[9.468, 7.861, 0.32], [1.876, 1.134, 5.535], [9.965, 9.86, 9.284], [5.085, 4.256, 10.114], [3.838, 6.258, 4.751], [9.014, 9.8, 3.577], [4.625, 5.43, 3.05], [10.535, 4.504, 6.713], [0.528, 6.6, 10.338], [1.359, 3.999, 10.34], [6.394, 9.077, 9.325], [6.563, 2.114, 6.847], [6.737, 9.755, 2.461], [5.07, 7.372, 6.645], [2.659, 8.401, 7.71], [8.063, 7.789, 2.352], [8.76, 7.918, 5.905]], "C": [[3.725, 7.233, 7.484], [6.694, 1.433, 8.338], [8.541, 6.739, 1.065], [3.286, 6.352, 3.194], [6.472, 8.141, 6.886], [7.866, 1.518, 5.956], [0.605, 0.197, 5.0], [6.571, 4.751, 10.358], [0.613, 10.457, 9.926], [9.006, 2.387, 6.105], [10.288, 1.198, 2.823], [10.246, 0.281, 3.846], [0.201, 5.068, 10.583], [2.583, 0.35, 6.797], [0.382, 7.786, 0.774], [1.921, 8.168, 9.051], [2.069, 9.51, 6.771], [4.275, 2.886, 9.889], [6.466, 7.186, 4.673], [5.963, 6.193, 2.478], [9.946, 3.192, 6.198], [1.466, 2.563, 0.422], [6.756, 9.158, 7.791], [7.673, 4.052, 9.946], [3.538, 1.079, 7.508], [5.17, 6.836, 5.222], [0.95, 7.18, 8.942], [7.301, 7.817, 5.695], [6.816, 6.98, 3.245], [5.446, 8.071, 10.165]], "N": [[9.793, 5.165, 7.831], [9.081, 8.976, 10.08], [9.531, 3.458, 1.874], [3.44, 9.7, 3.873], [2.76, 2.235, 5.086], [10.006, 8.007, 6.476], [0.994, 5.526, 6.333], [7.616, 10.264, 3.537], [4.469, 4.04, 3.615], [5.365, 10.033, 2.083], [5.556, 1.38, 3.984], [1.393, 8.321, 3.593], [4.164, 5.35, 9.732], [7.994, 1.045, 0.451], [9.575, 10.338, 7.896], [7.418, 8.932, 1.524], [4.121, 0.34, 10.413], [2.975, 8.906, 1.182], [0.101, 5.952, 2.808], [9.657, 2.525, 9.364], [1.7, 3.737, 2.951], [9.246, 8.421, 3.184], [5.472, 2.819, 6.22], [3.449, 1.62, 2.328], [3.171, 4.127, 7.325]], "Si": [[2.78, 5.624, 6.455], [7.7, 9.864, 0.115], [4.346, 6.944, 9.199], [2.958, 8.303, 2.823], [1.567, 9.035, 0.083], [7.303, 1.294, 4.03], [4.435, 0.381, 3.171], [5.846, 3.132, 4.425], [9.518, 4.318, 9.358], [7.898, 2.148, 9.685], [0.126, 9.787, 6.674], [4.539, 9.474, 0.625], [8.638, 1.867, 2.068], [3.116, 2.903, 3.493], [4.77, 1.245, 9.015], [0.104, 6.593, 7.413], [3.765, 2.658, 6.541], [6.691, 6.452, 0.67], [1.946, 9.499, 4.761], [3.332, 1.802, 0.564], [7.84, 0.089, 7.439], [3.053, 4.1, 9.092], [0.086, 7.708, 2.664], [9.716, 5.187, 1.499], [0.372, 1.564, 9.94], [1.659, 5.406, 3.111], [0.5, 2.701, 2.108]]}}, "run_times": ["melt and quenches on learned NEPs in LAMMPS, and an anneal on PET-MAD-S 1.6, 6 runs (97 to 103 atoms): 4,719 to 5,438 s each on 4 vCPUs (AMD EPYC).", "r²SCAN+rVV10 relaxation in VASP, 6 runs (97 to 103 atoms): 478 to 3,373 s each on 16 vCPUs (AMD EPYC, Intel Xeon).", "r²SCAN response to a field in VASP, 2 runs (97 to 99 atoms): 1,962 to 2,216 s each on 16 vCPUs (AMD EPYC).", "r²SCAN response to a field in VASP (again, by damped steps, as the Born charges had missed their sum rule), 2 runs (97 to 99 atoms): 3,519 to 4,771 s each on 16 vCPUs (AMD EPYC).", "r²SCAN+rVV10 force constants in VASP, 2 runs (97 to 99 atoms): 340 to 974 s each on 16 vCPUs (AMD EPYC, Intel Xeon).", "r²SCAN+rVV10 elastic constants in VASP, 6 runs (97 to 103 atoms): 687 to 2,930 s each on 16 vCPUs (AMD EPYC, Intel Xeon).", "HSE06 levels in VASP, 4 runs (97 to 103 atoms): 79 to 845 s each on 16 vCPUs (AMD EPYC).", "r²SCAN optical spectrum in VASP, 4 runs (97 to 103 atoms): 217 to 500 s each on 16 vCPUs (Intel Xeon).", "r²SCAN response to a field in VASP, with no result, 2 runs: 48 to 57 s each on 16 vCPUs (Intel Xeon)."]}